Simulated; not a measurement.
{"formula": "KNdS2", "space_group": "R-3m", "property": "point defect", "of": {"defect": "interstitial S"}, "method": {"name": "HSE06 supercell at one k-point, with the atoms held where r²SCAN+rVV10 left them after a search in PBEsol, and corrected for its size", "program": "VASP 6.6.1, with our DFT code for the band gap and the permittivities, and pydefect 0.10.1 for the correction"}, "notes": ["Charges from +4 to −2 were calculated, in a supercell of 48 atoms whose images lie 11.3 Å apart. There, at one mean-value k-point, away from Γ, VASP relaxed 23 defect structures with PBEsol, and then, with r²SCAN+rVV10, the best at each charge that the defect held. A relaxation stops, often at its first step in the second functional, once it is predicted to gain under 4 meV more in the first or 8 meV in the second, and that gain is counted. One that runs out of steps may have up to 50 meV left. The size correction (after Kumagai and Oba) uses a static permittivity of 7.2 to 14.5 by axis.", "Only its likeliest places were calculated, so a lower one may have been missed. Only the nearest neighbours are listed, so longer bonds may be left out.", "The remaining notes are on the crystal's structure and ground state.", "Nd is calculated as trivalent, with its 4f electrons held in the core, so their moment and levels are left out. Its PAW file is pslibrary's, regenerated with an added f projector that was set by agreement with VASP.", "The gap in r²SCAN+rVV10 is usually too narrow, but the 4f levels that are left out, above all Pr's and Tb's, can really lie inside a wide gap, and make the real one narrower still."], "caution": "Some of these results are doubtful; see the notes after them.", "structure": {"cell": {"a": 4.17, "c": 21.857}, "sites": [["K", "3a", 0, 0, 0], ["Nd", "3b", 0, 0, 0.5], ["S", "6c", 0, 0, 0.237]], "relaxed_in": "r²SCAN+rVV10", "starting_structure": "a measured one from the Crystallography Open Database"}, "values": {"host_band_gap_eV": 3.13, "stable_charges": [2, 0, -2], "transition_levels": [{"charges": "+2/0", "above_valence_band_eV": 0.59, "below_conduction_band_eV": 2.54}, {"charges": "0/-2", "above_valence_band_eV": 2.86, "below_conduction_band_eV": 0.27}]}, "ground_state": {"method": "r²SCAN+rVV10", "program": "our DFT code", "energy_above_hull_meV_per_atom": 0, "magnetic_order_without_4f_moments": "none"}, "notes_on_the_results": {"notes": ["VASP then ran HSE06 on seven of the defect's structures and on the perfect cell, with the atoms held. Those are the states that were stable in r²SCAN or might become so, and the hybrid hasn't tested any other charge. The valence-band top is the perfect cell's highest level, moved by r²SCAN's step from its k-point to the true top, and the gap of 3.1 eV is HSE06's by our DFT code. The 4f electrons of Nd are held in the core, so any band edge, level or trapping that they would bring is left out.", "As the Fermi level rises through the gap, the defect's charge goes from +2 to 0, then −2. (+2/0) lies 0.59 eV above the valence-band top and 2.54 eV below the conduction-band bottom. It takes more than one electron at once (negative U), and there the charge +1 lies 0.24 eV higher. (0/−2) lies 2.86 eV above the valence-band top and 0.27 eV below the conduction-band bottom. It takes more than one electron at once (negative U), and there the charge −1 lies 0.56 eV higher.", "Counting from the valence-band top, the study from r²SCAN+rVV10's energies, in the same gap, has (+2/0) at 0.55 eV; (0/−2) at 2.84 eV.", "At a charge of −2, it has 3 Nd at 2.67 Å, 1 K at 2.71 Å and 4 S at 2.87 to 3.22 Å. At a charge of 0, it has 1 S at 2.07 Å, and one S atom has moved 1.1 Å away from it. At a charge of +2, it has 2 S at 2.09 Å.", "That near the conduction-band bottom, and at so high a charge, (0/−2) may not lie in the gap at all, given the error of the correction for the cell's size.", "HSE06 often makes so wide a gap too narrow, by a few tenths of an eV or, in the widest, by over 2 eV, so levels may lie further from one edge or both than is given, and one just inside the true gap may be missed.", "The remaining notes are on the crystal's structure and ground state.", "Learned potentials relaxed some other structures of this formula and put them higher, and DFT didn't calculate them, so one may still be lower."], "on_the_method": {"known_error": "This sort of defect wasn't checked systematically, but donors' levels deeper than 0.1 eV were 0.3 eV from measured ones on average, and anion vacancies' 0.5 eV."}}, "run_times": {"this_property": ["Our DFT code, r²SCAN single point, 2 runs (4 atoms): 9 s (108 k-points) and 13 s (392 k-points) on 4 vCPUs (Intel Xeon).", "Our DFT code, r²SCAN single point with band energies, 3 runs (4 atoms): from 6 s (108 k-points, bands at 8 k-points) to 12 s (196 k-points, bands at 4 k-points) on 4 vCPUs (Intel Xeon), summing to 28 s.", "Our DFT code, HSE06 single point (4 atoms, 108 k-points): 22 s on 16 vCPUs (Intel Xeon).", "Our DFT code, r²SCAN DFPT Γ-point phonons, permittivity and Born charges with their ground state (4 atoms, 108 k-points, 144-point k-mesh for the field's response in a reduced basis, 400-point k-mesh for the sum of the electric susceptibility): 4.4 min on 4 vCPUs (Intel Xeon).", "pydefect, finite-size charge corrections, 37 runs: 2 to 4 s each on 4 vCPUs, summing to 92 s.", "Its runs, timed or not, include those on the perfect crystal, and the semilocal search for the defect's structures."]}}